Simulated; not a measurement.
{"formula": "ScMn2BC", "space_group": "Cmcm", "property": "plasma frequency and Fermi velocity", "method": {"name": "r²SCAN", "program": "The DFT code and BoltzTraP2 26.3.1", "known_error": "In our tests on 28 metals, its plasma frequencies missed the measured ones by 13% in the median and were mostly too high, most of all in the magnets Fe and FeSn, at 1.7 and 2.6 times the measured."}, "notes": ["BoltzTraP2 interpolated the bands from 333 irreducible k-points. The sums over the Fermi surface are at 300 K, without spin–orbit coupling. The plasma frequency is Drude's, unscreened. All electrons are taken to have one mean free path λ, which isn't calculated. Correlations that make electrons heavier are left out.", "These are the figures of the magnetic order that is given, and can change much with that order.", "The remaining notes are on the crystal's structure and ground state.", "r²SCAN can give a metal moments that are too large, or that the real one lacks, and can choose the wrong order."], "caution": "The crystal's structure or ground state is in some doubt; see the notes after the results.", "values": {"plasma_frequency_eV": 2.53, "rms_fermi_velocity_1e5_m_per_s": 2.55, "resistivity_times_mean_free_path_1e-16_ohm_m2": 20.5, "lowest_plasma_frequency_eV": 1.3, "highest_plasma_frequency_eV": 3.07, "resistivity_times_mean_free_path_along_best_axis_1e-16_ohm_m2": 15.4, "resistivity_times_mean_free_path_along_worst_axis_1e-16_ohm_m2": 58.6}, "structure": {"cell": {"a": 3.287, "b": 10.073, "c": 6.575}, "sites": [["Sc", "4c", 0, 0.4586, 0.25], ["Mn", "8f", 0, 0.1764, 0.0627], ["B", "4c", 0, 0.7373, 0.25], ["C", "4a", 0, 0, 0]], "relaxed_in": "r²SCAN", "starting_structure": "a calculated one from the Alexandria database"}, "ground_state": {"method": "r²SCAN", "program": "dft", "energy_above_hull_meV_per_atom": 43, "magnetic_order": "antiferromagnetic", "kind_of_order_is_decided_in_this_method": false}, "notes_on_the_results": {"notes": ["The plasma frequency is 3.07 eV along a, 2.84 along c and 1.30 along b, with a root mean square of 2.53. On their own k-mesh, these sums have 0.41 states per eV and atom at the Fermi level.", "The resistivity times λ is 15.4 × 10⁻¹⁶ Ω m² along a, 15.6 along c and 58.6 along b, with a harmonic mean of 20.5.", "The remaining notes are on the crystal's structure and ground state.", "The magnetic order is undecided, since the lowest states are too close to rank with confidence."]}, "run_times": {"this_property": ["r²SCAN single point with band energies, 3 runs (10 atoms, 864 k-points, spin-polarised): from 25 s (bands at 144 k-points) to 35 s (bands at 320 k-points) on 16 vCPUs (AMD EPYC), summing to 94 s.", "BoltzTraP2, band interpolation and Boltzmann transport, 2 runs (10 atoms, 10 bands): 4 s (144 irreducible k-points) and 5 s (333 irreducible k-points) on 4 vCPUs (Intel Xeon).", "Together these used 26 vCPU-minutes."]}}